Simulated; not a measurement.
{"property": "XPS core-level shifts at a defect", "host": "bulk 2H-WS₂", "formula": "WS2", "space_group": "P6_3/mmc", "defect": "Cl on a site of S next to a vacancy of S", "symbol": "Cl_S–v_S(+1)", "charge": 1, "series": ["Core-level shifts of Cl in bulk 2H-WS₂", "Core-level shifts of the host's atoms around a guest on a site of S next to a vacancy of S in bulk 2H-WS₂"], "method": "Every value is calculated by DFT, and not measured, in the plane-wave PAW program VASP 6.6.1. The cell has 120 sites, on the measured lattice (Schutte et al., Journal of Solid State Chemistry, 1987, doi:10.1016/0022-4596(87)90057-0), with one mean-value k-point, a cutoff of 320 eV and the PAW files Cl_GW, S_GW and W_sv. The start is the lowest state of this charge in an earlier search of many sites, shapes and spins, in r²SCAN and HSE06. Its relaxation is in the meta-GGA r²SCAN, as a closed shell. That state's bonds, charges and core levels are used to choose at most three atoms, within 5.5 Å of the defect. On that structure, r²SCAN, the screened hybrid HSE06 and the GGA PBEsol give each one's binding energy as the difference of two total energies (ΔSCF), without and with a whole core hole. Its electron leaves the cell, the valence electrons relax, and the atoms and the other core electrons are held. The hole has no spin, and there is no spin–orbit coupling. Such an energy holds a constant of the PAW file, so only its shift is given, from a reference in the same supercell. Our own code aligns each cell with the perfect one by its far atoms' core levels, and takes out the potential of a charged defect's images, as Kumagai and Oba's point charges (Phys. Rev. B 89, 195205) in the crystal's calculated static permittivity. Bader charges are from critic2, with the smooth valence density summed in the whole density's basins, so they can differ from all-electron ones. The warm-ups start from neutral atoms' density, which in a charged cell draws a harmless warning from VASP's mixer (BRMIX).", "definitions": "A positive shift is to a higher binding energy. It's that between two peaks of one sample, with one Fermi level, in the limit of few defects. A defect that moves the Fermi level also moves all the peaks together, which isn't counted. A charged defect's own potential is counted, with no screening by free carriers or by a nearby defect of the other sign. The initial-state part is from the Kohn–Sham core level in the ground state, and the screening part is the rest, which is negative where the electrons screen the hole better than at the reference. The final state is the one that an SCF with a closed shell reached, and there are no satellites, widths or intensities. Few atoms lie beside a dilute defect, so a shift doesn't show that its peak could be seen. A small v is a vacancy.", "lab_check": "This method missed its lab check, whose mark was a mean miss of 25%. On 36 shifts of a host's atom with one or two known bonds changed, r²SCAN's mean miss was 0.63 eV, or 56% of the measured shifts' mean size (59% in HSE06 and 52% in PBEsol). Of the 34 that were measured at 0.3 eV or more, it gave 33 the right sign and 1 almost no shift, but it gave the smaller shift of Si–H in silicon the wrong sign. All are lines of O, C, Si, Ge or As, so no metal's line was checked, and none was measured at a lone defect in a bulk crystal. They are of the same bond at a surface, at an interface or in a film, where its strain, screening and charge differ. Our shift was too large in 13 of the 14 where our defect was charged (mostly O–H), and too small in 15 of the 22 where it was neutral. On 6 shifts between two forms of a guest, mostly in heavily doped or implanted samples, r²SCAN's mean miss was 2.55 eV (89%), with every sign right. Most of that miss is from two shifts in SiO₂ between forms of opposite charge, which it made about 2.5 times too large.", "known_error": "In our tests in r²SCAN, a cell about twice as large moved 35 shifts at 16 charged defects by a mean 0.02 eV (1.5% of their mean size) and at most 0.08, and 12 shifts at 6 neutral ones by a mean 0.04 eV (6%) and at most 0.15, at a deep defect in silicon. A cutoff of 600 eV with harder PAW files for the light elements moved 20 shifts by a mean 0.01 eV (0.7%). Like atoms' core levels in the perfect cells differ by up to 0.04 eV, and mostly by under 0.01, so a shift of under 0.1 eV means little. Searching 61 defects again, with three times the random moves, found a lower state at 7 of their 183 stable charges (4%).", "notes": ["In our tests on a few gas molecules, the frozen core of this PAW file for S made S 2p shifts about 6% larger than all-electron ΔSCF's in PySCF."], "lines": [{"line": "Cl 2p", "atom": "Cl1", "which": "the defect's own Cl", "neighbours_in_r²SCAN": "3 W at 2.43 Å", "Bader_charge_in_r²SCAN_e": -0.5, "against": "the line of Cl_S(+1) in the same crystal", "shift_eV": {"r²SCAN": 0.0, "HSE06": 0.01, "PBEsol": 0.02}, "agreement_between_methods": "The three methods agree that it's within 0.1 eV of zero. They span 0.02 eV.", "parts_in_r²SCAN_eV": {"initial_state": 0.0, "screening": 0.0}, "alignment_and_images_included_in_r²SCAN_eV": -0.08, "reference_sites_in_r²SCAN": [{"neighbours": "3 W at 2.47 Å and 7 S at 3.16 to 3.17 Å", "Bader_charge_e": -0.51}]}, {"line": "W 4f", "atom": "W2", "which": "the W whose bonds the defect changes most, or one of several such, which is on or near a site of its own, 2.4 Å from the nearest part of the defect", "neighbours_in_r²SCAN": "4 S at 2.39 Å and 1 Cl at 2.43 Å", "Bader_charge_in_r²SCAN_e": 1.14, "against": "the line of W in the perfect crystal", "note": "With the hole the lowest empty level lies only 0.17 eV in PBEsol above the highest filled one, at this k-point. So some charge may have fallen towards that hole, or another final state may lie close by, and this shift is less sure.", "shift_eV": {"r²SCAN": 0.61, "HSE06": 0.66, "PBEsol": 0.57}, "agreement_between_methods": "The three methods agree on the sign. They span 0.09 eV, or 15% of their mean size.", "parts_in_r²SCAN_eV": {"initial_state": 0.72, "screening": -0.11}, "alignment_and_images_included_in_r²SCAN_eV": 0.2, "reference_sites_in_r²SCAN": [{"neighbours": "6 S at 2.40 Å", "Bader_charge_e": 1.36}]}, {"line": "S 2p", "atom": "S12", "which": "of the S at and around the defect, the one with the largest initial-state shift, which is on or near a site of its own, 3.1 Å from the nearest part of the defect", "neighbours_in_r²SCAN": "3 W at 2.39 to 2.41 Å", "Bader_charge_in_r²SCAN_e": -0.65, "against": "the line of S in the perfect crystal", "shift_eV": {"r²SCAN": 0.53, "HSE06": 0.55, "PBEsol": 0.51}, "agreement_between_methods": "The three methods agree on the sign. They span 0.04 eV, or 8% of their mean size.", "parts_in_r²SCAN_eV": {"initial_state": 0.56, "screening": -0.03}, "alignment_and_images_included_in_r²SCAN_eV": 0.19, "reference_sites_in_r²SCAN": [{"neighbours": "3 W at 2.40 Å", "Bader_charge_e": -0.68}]}], "structure_in_r²SCAN": {"shape": "One Cl lies on a 3-fold site of S, with 3 W at 2.43 Å. A 3-fold site of S is empty, 3.30 Å from the Cl.", "largest_force_eV_per_Å": 0.02, "triplet_above_the_closed_shell_at_this_structure_and_k_point_eV": 0.8, "nearest_and_most_shifted_atoms": {"columns": "atom, x, y and z (Å from the defect's middle), Bader charge (e), and initial-state shift (eV; Cl 2p, S 2p and W 4f) from its own site in the perfect crystal, or for one of the defect's own atoms from its reference", "rows": ["Cl1 0.004 0.001 1.650 -0.50 +0.00", "W2 -1.510 -0.875 -0.036 +1.14 +0.72", "W3 0.001 1.747 -0.040 +1.15 +0.72", "W4 1.516 -0.876 -0.039 +1.16 +0.72", "S5 -3.057 -0.010 -1.637 -0.67 +0.52", "S6 1.522 2.650 -1.643 -0.67 +0.52", "S7 -1.535 -2.648 -1.635 -0.67 +0.52", "S8 -1.523 2.656 -1.640 -0.67 +0.52", "S9 3.060 -0.012 -1.641 -0.67 +0.52", "S10 1.541 -2.650 -1.638 -0.67 +0.52", "S11 1.555 2.731 1.487 -0.65 +0.56", "S12 3.146 -0.023 1.487 -0.65 +0.56", "S13 -3.141 -0.021 1.490 -0.66 +0.55", "S14 -1.550 2.734 1.488 -0.66 +0.55", "S15 -1.586 -2.713 1.491 -0.66 +0.55", "S16 1.596 -2.714 1.489 -0.65 +0.55"]}, "references": {"Cl_S(+1)": "One Cl lies on a 3-fold site of S, with 3 W at 2.47 Å and 7 S at 3.16 to 3.17 Å."}, "primitive_cell_Å": ["3.1530 0.0000 0.0000", "-1.5765 2.7306 0.0000", "0.0000 0.0000 12.3230"], "supercell_matrix": [[0, -4, 0], [1, 0, 1], [-5, -3, 0]], "nearest_image_Å": 12.6}, "run_times": ["r²SCAN relaxation in VASP, with core levels and a triplet's single point, 2 runs (119 to 120 atoms): 354 to 457 s each on 16 vCPUs (AMD EPYC).", "r²SCAN relaxation of the perfect cell in VASP, with core levels (120 atoms): 368 s on 16 vCPUs (AMD EPYC).", "r²SCAN single point in VASP, and its Bader charges in critic2, 3 runs (119 to 120 atoms): 138 to 162 s each on 16 vCPUs (AMD EPYC, Intel Xeon).", "r²SCAN single points without a core hole and with each, in VASP, from a semilocal warm-up, 4 runs (119 to 120 atoms): 224 to 798 s each on 16 vCPUs (AMD EPYC, Intel Xeon).", "HSE06 single point without a core hole, in VASP, from a semilocal warm-up, 3 runs (119 to 120 atoms): 831 to 881 s each on 16 vCPUs (AMD EPYC, Intel Xeon).", "HSE06 single point with a core hole, in VASP, from a semilocal warm-up, 6 runs (119 to 120 atoms): 646 to 1,269 s each on 16 vCPUs (AMD EPYC, Intel Xeon).", "PBEsol single points without a core hole and with each, in VASP, from a semilocal warm-up, 4 runs (119 to 120 atoms): 160 to 298 s each on 16 vCPUs (AMD EPYC, Intel Xeon).", "PBEsol single point without a core hole, in VASP, from a semilocal warm-up (120 atoms): 90 s on 16 vCPUs (Intel Xeon)."]}